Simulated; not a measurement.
{"formula": "Bi3TiNbO9", "space_group": "I4mm", "property": "lattice thermal conductivity", "of": {"temperature_K": 300}, "method": {"name": "harmonic phonons by finite displacements in r²SCAN", "program": "Our DFT code for the forces and phonopy 4.13 for the interpolation, with our own scripts for the force constants and sums", "known_error": "In our tests of r²SCAN, 11 of 136 crystals with a measured structure had an imaginary mode, and in 7 crystals whose lowest mode was at 20i to 73i cm⁻¹, VASP's lay within 9 cm⁻¹ of it."}, "notes": ["Wavevectors q are in the reciprocal axes of the conventional cell.", "The vibrations are calculated without spin–orbit coupling, which can shift them with such heavy atoms.", "The remaining notes are on the crystal's structure and ground state.", "With spin–orbit coupling a gap in r²SCAN is usually too narrow, so it needn't be nearer the real one than the gap without."], "values": {"conductivity_W_per_m_K": null}, "structure": {"cell": {"a": 3.836, "c": 24.955}, "sites": [["Bi", "2a", 0, 0, 0], ["Bi", "2a", 0, 0, 0.1874], ["Bi", "2a", 0, 0, 0.3995], ["Ti", "2a", 0, 0, 0.6097], ["Nb", "2a", 0, 0, 0.7863], ["O", "2a", 0, 0, 0.5388], ["O", "2a", 0, 0, 0.6994], ["O", "2a", 0, 0, 0.862], ["O", "4b", 0, 0.5, 0.1251], ["O", "4b", 0, 0.5, 0.2762], ["O", "4b", 0, 0.5, 0.4501]], "relaxed_in": "r²SCAN", "starting_structure": "a calculated one from the Materials Project"}, "ground_state": {"method": "r²SCAN", "program": "our DFT code", "energy_above_hull_meV_per_atom": 56, "magnetic_order": "none"}, "notes_on_the_results": {"notes": ["No conductivity was calculated, since the Boltzmann equation needs every phonon to be real.", "There are imaginary modes at 4 of the 4 wavevectors that were calculated. The lowest calculated mode is 194i cm⁻¹ at q = (1/2, 1/2, 0). It has 100% of its kinetic energy on O, and moves the atoms mostly perpendicular to c. O moves furthest. So the crystal would distort at 0 K, unless zero-point motion prevents it. Heat can make such a structure stable, which harmonic phonons can't show.", "The remaining notes are on the crystal's structure and ground state.", "The crystal lies 56 meV per atom above another structure of this formula, one from the Materials Project in space group P2_1.", "Without spin–orbit coupling, a wide gap in r²SCAN of an oxide of Bi is typically within about 10% of the measured edge of absorption."]}, "run_times": {"this_property": ["Our DFT code, r²SCAN single point (14 atoms, 200 k-points): 19 s on 4 vCPUs (AMD EPYC).", "Our DFT code, r²SCAN single point, 75 runs: from 9 s (14 atoms, 200 k-points) to 84 s (28 atoms, 100 k-points) on 16 vCPUs, summing to 37 min.", "Our DFT code, r²SCAN DFPT permittivity and Born charges with their ground state (14 atoms, 100 k-points, further k-points of its own for the field's response): 15 s on 16 vCPUs (Intel Xeon).", "phonopy, phonon spectrum and thermal properties from given force constants (14 atoms): 8 s on 4 vCPUs (Intel Xeon).", "phonopy, phonon density of states from given force constants (14 atoms): 3 s on 4 vCPUs (Intel Xeon).", "Together these used 10 vCPU-hours."]}}